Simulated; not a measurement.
{"formula": "SrWF6", "space_group": "R-3", "property": "band gap", "method": {"name": "HSE06, without phonons or spin–orbit coupling", "program": "dft", "known_error": "In our one test on a magnet of a 4d or 5d metal HSE06's gap was about 2 eV wider than the measured one, and in 44 magnetic insulators of 3d metals it missed by 0.7 eV on average."}, "notes": ["The least direct gap is taken within one spin.", "Spin–orbit coupling, which is left out, may change this gap.", "An atomic sphere holds only a third to three quarters of a 4d or 5d ion's spin.", "Coordinates of k are in the reciprocal axes of the conventional cell.", "The remaining notes are on the crystal's structure and ground state.", "The gap in r²SCAN+U may be too narrow, but a U on Mo or W can also open a gap in a crystal that is really a metal.", "The magnetic orders were compared without spin–orbit coupling, which is strong on W, and can change which is lowest.", "r²SCAN+U can choose the wrong magnetic order, or give one to a crystal that really has none."], "caution": "The crystal's structure or ground state is in some doubt; see the notes after the results.", "structure": {"cell": {"a": 5.52, "c": 15.954}, "sites": [["Sr", "3a", 0, 0, 0], ["W", "3b", 0, 0, 0.5], ["F", "18f", 0.0415, 0.3889, 0.2419]], "relaxed_in": "r²SCAN+U (U = 3 eV on W)", "starting_structure": "a guess, made by putting other elements into another crystal's structure, and relaxing or resizing it with learned potentials"}, "values": {"band_gap_eV": 2.09, "gap_type": "indirect", "valence_top_at": "zone-boundary point k = (0, 0, 1.5)", "conduction_bottom_at": "Γ", "least_direct_gap_eV": 2.17, "least_direct_gap_at": "zone-boundary point k = (0.5, 0, 0.5)", "band_gap_with_spin_orbit_eV": null, "sizes_of_the_largest_moments_within_atomic_spheres_μB": {"W": 0.96}}, "ground_state": {"method": "r²SCAN+U", "program": "dft", "energy_above_hull_meV_per_atom": 0, "band_gap_eV": 2.27, "band_gap_with_spin_orbit_eV": 2.16, "magnetic_order": "ferromagnetic", "kind_of_order_is_decided_in_this_method": false}, "notes_on_the_results": {"notes": ["Both edges belong to the majority spin.", "HSE06 with spin–orbit coupling isn't set up here for magnets. The change that the coupling makes in r²SCAN+U would leave a gap of 1.98 eV, but what it does to this partly filled shell there needn't hold in HSE06.", "The remaining notes are on the crystal's structure and ground state.", "The magnetic order is undecided, since the lowest states are too close to rank with confidence.", "The gap depends on the order: in r²SCAN+U and on the same k-points, another state, with opposed spins and no net moment, has a gap that is 0.13 eV wider."]}, "run_times": {"this_property": ["HSE06 single point with band energies, 2 runs (8 atoms, 4×4×4 k-mesh, bands at 1 k-point, spin-polarised): 24 to 26 s each on 16 vCPUs (AMD EPYC).", "PBEsol+U single point, 2 runs (8 atoms, 25 k-points, spin-polarised): 5 s each on 4 vCPUs (AMD EPYC).", "PBEsol+U search for the lowest filling of the orbitals (8 atoms, 25 k-points, spin-polarised, light settings): 9 s on 4 vCPUs (AMD EPYC).", "Together these used 15 vCPU-minutes."]}}